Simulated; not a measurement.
{"property": "core-level binding energies and their shifts (XPS)", "surface": "bare Ru(0001)", "species": "Hf(OiPr)4 (tetraisopropoxohafnium), adsorbed whole. Its Hf is bonded to 1 Ru of the surface; 3 of its O are each bonded to 1 Ru of the surface; 1 of its H is bonded to 1 Ru of the surface.", "structure_from": "r²SCAN+rVV10 in our DFT code relaxed it, after a search with a learned potential. It's the lowest structure found in which the adsorbate stays whole, and its reactions, which may lead lower, weren't searched for. In that functional it lies at -3.45 eV from the clean slab and the free adsorbate.", "series": ["Core levels after adsorption of compounds of Hf on bare Ru(0001), changing the ligands", "Core levels after adsorption of Hf(OiPr)4 on the close-packed faces of bare metals, changing the metal", "Core levels after adsorption of Hf(OiPr)4 on the metals, nitrides and oxides that meet in selective deposition, changing the surface", "Core levels after adsorption of Hf(OiPr)4 on Ru(0001), changing how the surface is ended"], "slab": "The slab was cut from the bulk crystal, with 4 atomic layers. The lowest 2 are held at the bulk's places. Its pattern was then repeated in a wider cell. Here its cell has 100 Ru, Hf, 12 C, 4 O and 28 H in all, on 1.57 nm², which makes 0.63 of the added species per nm².", "definition": "A binding energy is the energy that takes one electron out of that atom's core shell, with the other electrons relaxed and the nuclei held, as in the main line of an X-ray photoelectron spectrum (XPS). It counts from the Fermi level. For a shift from a gas, the clean face's work function is added. A shift is this line less the other, so that a positive one is a higher binding energy. Its initial-state part is the change in the depth of the shell's Kohn–Sham level without a hole, and its final-state part is the rest, which is negative where the hole is better screened. Satellites, multiplets and vibrations are left out.", "method": "Plane-wave PAW DFT in VASP 6.6.1, in r²SCAN, RPBE and PBEsol, all on that one structure, with a cutoff of 450 eV, real-space projectors, Gaussian smearing of 0.15 eV, a shifted 3×3 mesh, and the Coulomb kernel cut off across the vacuum. The PAW files are Ru, Hf_sv_GW, C, O and H. Each energy is the difference of two self-consistent total energies, with and without the hole (ΔSCF). The hole is spherical and has no spin, and the rest of the core is frozen. The runs have no spin. The electron goes to the Fermi level. Our own classical correction, for a charge and its mirror image with the calculated dipole, takes out the repulsion of the hole's periodic images. Charges are Bader's, from critic2, and count the hole's own. They're only a rough guide to a shift, since a hole makes its atom's basin swell, and the border between two atoms of one element moves easily. So a species' gain of Bader electrons overstates what the hole draws from the slab, most of all where its atom is bonded to the surface. A bond here is a distance within about 0.4 Å of the sum of two covalent radii.", "scale": "The calculation gives only differences, so each functional is made to match one measured line of each element, which no shift depends on: Hf 4f7/2 at 14.2 eV from the Fermi level in hafnium (as given by the X-Ray Data Booklet); O 1s at 539.9 eV in H2O gas (as given by Ozaki et al., 2016); C 1s at 290.84 eV in CH4 gas (as given by Wang and Chong, 2025); Ru 3d5/2 at 280 eV from the Fermi level in ruthenium (as given by the X-Ray Data Booklet).", "known_errors": "Our lab check was on faces of metals, clean and with atoms or small molecules. r²SCAN missed 19 measured shifts of the substrate's own top atoms by 0.07 eV on average, or 20% of their mean size (RPBE by 0.06 eV and PBEsol by 0.06 eV), and by 0.1 at most, and had the right sign in 15 of the 15 of 0.2 eV or more. It missed 34 binding energies by 0.20 eV on average, or 0.05% (RPBE by 0.26 eV and PBEsol by 0.27 eV), and by 0.7 at most. In a change of those from one species or surface to another it missed by 0.29 eV, or 23% of the changes' mean size. That met our own marks. It had no case like this one, with such a species on this sort of substrate, so these values' errors may be larger. A transition metal's own line in a compound is less sure: r²SCAN missed 6 measured shifts of Ti, Cr, Fe and Co between gases by 0.45 eV on average, or 18% (HSE06 by 0.30 eV). The scale of Hf is set in a metallic crystal, and carries over to other materials less well. On such scales r²SCAN's binding energies of gases were off from measurements by -0.1 to +0.1 eV for Sn, -1.2 to -0.3 eV for Ti, -1.1 to -0.3 eV for Cr, +0.3 to +0.4 eV for Fe and +0.2 to +0.9 eV for Co (at most 0.3%), and no other element was tested. A distance between such a line and another element's has that error too, and shifts between like compounds should be surer. On the molecules by which we chose the PAW files, r²SCAN's shifts differed on average from those of all-electron PySCF, whose whole core relaxes, by 0.04 eV for Hf (2%; 3 molecules; 0.25 eV in the final-state part alone), 0.03 eV for O (2%; 8 molecules; 0.05 eV in the final-state part alone), 0.05 eV for C (1%; 10 molecules; 0.03 eV in the final-state part alone) and 0.34 eV for Ru (5%; 3 molecules; 0.07 eV in the final-state part alone). In tests on Al, Cu or Ru, a line moved by 0.02 eV on average and 0.07 at most with the holes twice as far apart, at the same coverage (6 holes, in PBEsol); by 0.01 eV on average and 0.02 at most with a finer k-mesh (6 holes, in PBEsol); by 0.04 eV on average and 0.14 at most with a cutoff of 600 eV and exact projectors (6 holes, in r²SCAN). At the top of a tall species the holes' distance moved one by 0.11 eV. No thicker slab of a metal was tested. No shift of a surface species from a free molecule was checked against measurements, and such a one also has the error of the face's vacuum level. The lines are for this coverage, and include the field of the species in the other cells. In three PBEsol tests outside metals, a quarter of the coverage moved a line by 0.14 to 0.37 eV, or 14 to 27% of the species' change to the vacuum level. A line also depends on its structure: bonds 0.02 Å shorter moved one molecule's Hf 4f by 0.22 eV.", "substrate": {"about": "Its own lines are of a hole in a supercell of 96 atoms of the bulk crystal, at the slab's calculated lattice. The scales' crystals have lattices of their own, so even a pure metal's line can differ a little from the one that sets its scale.", "binding_energy_eV": {"Ru 3d5/2": {"r²SCAN": 279.99, "RPBE": 280.0, "PBEsol": 279.99}}, "clean_face's_work_function_eV": {"r²SCAN": 5.05, "RPBE": 4.87, "PBEsol": 5.17}, "work_function_with_the_species_in_r²SCAN_eV": 3.7}, "lines": [{"line": "Hf 4f7/2", "atom": "Hf1", "which_is": "Hf in Hf(OiPr)4, bonded to 4 O, and to Ru of the surface", "atoms_like_it_with_itself": 1, "bond_lengths_ang": {"O": [1.93, 2.07, 2.11, 2.12], "surface Ru": [2.57]}, "height_over_the_clean_face's_outermost_heavy_atom_ang": 2.3, "binding_energy_eV": {"r²SCAN": 15.12, "RPBE": 15.02, "PBEsol": 14.9}, "shifts": [{"from": "free Hf(OiPr)4's Hf bonded to 4 O", "eV": {"r²SCAN": -1.04, "RPBE": -1.03, "PBEsol": -0.82}, "initial-state_part_in_r²SCAN_eV": 1.55, "final-state_part_in_r²SCAN_eV": -2.59}], "in_r²SCAN": {"bader_charge_without_and_with_the_hole_e": [2.29, 2.13], "species'_gain_of_bader_electrons_with_the_hole": 0.98, "correction_for_the_hole's_images_already_included_eV": 0.0}}, {"line": "O 1s", "atom": "O2", "which_is": "O in Hf(OiPr)4, bonded to C and Hf, and to Ru of the surface", "atoms_like_it_with_itself": 3, "bond_lengths_ang": {"C": [1.43], "Hf": [2.12], "surface Ru": [2.17]}, "height_over_the_clean_face's_outermost_heavy_atom_ang": 2.3, "binding_energy_eV": {"r²SCAN": 530.94, "RPBE": 530.92, "PBEsol": 531.08}, "shifts": [{"from": "free Hf(OiPr)4's O bonded to C and Hf", "eV": {"r²SCAN": -0.42, "RPBE": -0.48, "PBEsol": -0.28}, "initial-state_part_in_r²SCAN_eV": 1.94, "final-state_part_in_r²SCAN_eV": -2.36}], "in_r²SCAN": {"bader_charge_without_and_with_the_hole_e": [-1.18, -0.74], "species'_gain_of_bader_electrons_with_the_hole": 0.55, "range_of_the_like_atoms'_initial-state_shifts_from_this_one_eV": [-0.01, 0.19], "correction_for_the_hole's_images_already_included_eV": -0.01}}, {"line": "C 1s", "atom": "C3", "which_is": "C in Hf(OiPr)4, bonded to H, O and 2 C", "atoms_like_it_with_itself": 1, "bond_lengths_ang": {"H": [1.1], "O": [1.42], "C": [1.52, 1.52]}, "height_over_the_clean_face's_outermost_heavy_atom_ang": 4.3, "doubt": "The hole draws much of an electron from the slab, although it lies over 4 Å above the surface. That state may be weak in a spectrum, whose main line would then lie higher.", "binding_energy_eV": {"r²SCAN": 286.39, "RPBE": 286.37, "PBEsol": 286.33}, "shifts": [{"from": "free Hf(OiPr)4's C bonded to H, O and 2 C", "eV": {"r²SCAN": -0.33, "RPBE": -0.42, "PBEsol": -0.31}, "initial-state_part_in_r²SCAN_eV": 1.17, "final-state_part_in_r²SCAN_eV": -1.5}], "in_r²SCAN": {"bader_charge_without_and_with_the_hole_e": [0.6, -0.52], "species'_gain_of_bader_electrons_with_the_hole": 0.51, "correction_for_the_hole's_images_already_included_eV": -0.11}}, {"line": "C 1s", "atom": "C4", "which_is": "C in Hf(OiPr)4, bonded to H, O and 2 C", "atoms_like_it_with_itself": 3, "bond_lengths_ang": {"H": [1.1], "O": [1.43], "C": [1.51, 1.52]}, "height_over_the_clean_face's_outermost_heavy_atom_ang": 3.2, "binding_energy_eV": {"r²SCAN": 286.28, "RPBE": 286.22, "PBEsol": 286.21}, "shifts": [{"from": "free Hf(OiPr)4's C bonded to H, O and 2 C", "eV": {"r²SCAN": -0.46, "RPBE": -0.58, "PBEsol": -0.44}, "initial-state_part_in_r²SCAN_eV": 1.53, "final-state_part_in_r²SCAN_eV": -1.99}], "in_r²SCAN": {"bader_charge_without_and_with_the_hole_e": [0.56, -0.57], "species'_gain_of_bader_electrons_with_the_hole": 0.5, "range_of_the_like_atoms'_initial-state_shifts_from_this_one_eV": [-0.03, 0.16], "correction_for_the_hole's_images_already_included_eV": -0.03}}, {"line": "O 1s", "atom": "O5", "which_is": "O in Hf(OiPr)4, bonded to C and Hf", "atoms_like_it_with_itself": 1, "bond_lengths_ang": {"C": [1.42], "Hf": [1.93]}, "height_over_the_clean_face's_outermost_heavy_atom_ang": 3.8, "binding_energy_eV": {"r²SCAN": 530.92, "RPBE": 530.9, "PBEsol": 531.0}, "shifts": [{"from": "free Hf(OiPr)4's O bonded to C and Hf", "eV": {"r²SCAN": -0.42, "RPBE": -0.48, "PBEsol": -0.34}, "initial-state_part_in_r²SCAN_eV": 1.31, "final-state_part_in_r²SCAN_eV": -1.73}], "in_r²SCAN": {"bader_charge_without_and_with_the_hole_e": [-1.22, -0.72], "species'_gain_of_bader_electrons_with_the_hole": 0.6, "correction_for_the_hole's_images_already_included_eV": -0.06}}, {"line": "C 1s", "atom": "C6", "which_is": "C in Hf(OiPr)4, bonded to 3 H and C", "atoms_like_it_with_itself": 8, "bond_lengths_ang": {"H": [1.09, 1.09, 1.1], "C": [1.52]}, "height_over_the_clean_face's_outermost_heavy_atom_ang": 3.4, "binding_energy_eV": {"r²SCAN": 284.49, "RPBE": 284.5, "PBEsol": 284.39}, "shifts": [{"from": "free Hf(OiPr)4's C bonded to 3 H and C", "eV": {"r²SCAN": -0.63, "RPBE": -0.76, "PBEsol": -0.63}, "initial-state_part_in_r²SCAN_eV": 1.48, "final-state_part_in_r²SCAN_eV": -2.11}], "in_r²SCAN": {"bader_charge_without_and_with_the_hole_e": [-0.02, -1.11], "species'_gain_of_bader_electrons_with_the_hole": 0.45, "range_of_the_like_atoms'_initial-state_shifts_from_this_one_eV": [-0.37, 0.37], "correction_for_the_hole's_images_already_included_eV": -0.03}}, {"line": "Ru 3d5/2", "atom": "Ru7", "which_is": "surface Ru bonded to 9 Ru, and to O of the species", "atoms_like_it_with_itself": 3, "bond_lengths_ang": {"Ru": "2.63 to 2.75", "species O": [2.16]}, "height_over_the_clean_face's_outermost_heavy_atom_ang": 0.1, "binding_energy_eV": {"r²SCAN": 279.84, "RPBE": 279.84, "PBEsol": 279.87}, "shifts": [{"from": "the substrate's own line", "eV": {"r²SCAN": -0.16, "RPBE": -0.15, "PBEsol": -0.12}, "initial-state_part_in_r²SCAN_eV": -0.08, "final-state_part_in_r²SCAN_eV": -0.08}], "in_r²SCAN": {"bader_charge_without_and_with_the_hole_e": [0.15, -0.14], "range_of_the_like_atoms'_initial-state_shifts_from_this_one_eV": [-0.05, 0.01], "correction_for_the_hole's_images_already_included_eV": 0.0}}, {"line": "Ru 3d5/2", "atom": "Ru8", "which_is": "surface Ru bonded to H and 9 Ru", "atoms_like_it_with_itself": 1, "bond_lengths_ang": {"H": [2.06], "Ru": "2.55 to 2.73"}, "height_over_the_clean_face's_outermost_heavy_atom_ang": 0.0, "binding_energy_eV": {"r²SCAN": 279.64, "RPBE": 279.64, "PBEsol": 279.67}, "shifts": [{"from": "the substrate's own line", "eV": {"r²SCAN": -0.36, "RPBE": -0.36, "PBEsol": -0.32}, "initial-state_part_in_r²SCAN_eV": -0.3, "final-state_part_in_r²SCAN_eV": -0.06}], "in_r²SCAN": {"bader_charge_without_and_with_the_hole_e": [-0.01, -0.28], "correction_for_the_hole's_images_already_included_eV": 0.0}}, {"line": "Ru 3d5/2", "atom": "Ru9", "which_is": "surface Ru bonded to 9 Ru, and to Hf of the species", "atoms_like_it_with_itself": 1, "bond_lengths_ang": {"Ru": "2.53 to 2.88", "species Hf": [2.57]}, "height_over_the_clean_face's_outermost_heavy_atom_ang": -0.1, "binding_energy_eV": {"r²SCAN": 279.48, "RPBE": 279.49, "PBEsol": 279.49}, "shifts": [{"from": "the substrate's own line", "eV": {"r²SCAN": -0.52, "RPBE": -0.5, "PBEsol": -0.5}, "initial-state_part_in_r²SCAN_eV": -0.57, "final-state_part_in_r²SCAN_eV": 0.05}], "in_r²SCAN": {"bader_charge_without_and_with_the_hole_e": [-0.38, -0.64], "correction_for_the_hole's_images_already_included_eV": 0.0}}], "agreement_of_the_functionals": {"shifts_whose_sign_they_agree_on": 9, "shifts_whose_sign_they_disagree_on": 0, "their_mean_span": "0.12 eV, or 24% of the shifts' mean size"}, "clean_face's_top_atoms'_binding_energies_in_r²SCAN_eV": ["Ru bonded to 9 Ru, 0.0 Å deep: 279.65", "Ru bonded to 12 Ru, 2.0 Å deep: 280.16"], "structure": {"about": "In Å, with z along the outward normal. The atoms with lines are numbered, and the rest of the species and the slab's nearest atoms follow.", "cell_ang": [[13.485, 0.0, 0.0], [-6.743, 11.678, 0.0], [0.0, 0.0, 23.0]], "atoms": ["Hf1 0.00 0.00 0.00", "O2 -1.66 -1.33 -0.06", "C3 -1.41 2.13 1.97", "C4 -2.63 -1.65 0.93", "O5 -0.68 1.01 1.50", "C6 -2.78 -3.15 1.08", "Ru7 2.25 0.79 -2.23", "Ru8 2.29 -3.94 -2.32", "Ru9 -0.48 0.85 -2.38", "C -1.85 1.87 3.40", "C -0.56 3.38 1.85", "H -2.45 2.70 3.78", "H -0.98 1.74 4.04", "H -2.46 0.96 3.45", "H -2.30 2.25 1.33", "H 0.35 3.28 2.45", "H -1.11 4.26 2.18", "H -0.27 3.54 0.80", "C 3.96 0.40 1.05", "C 2.78 1.35 0.92", "C 3.21 2.78 0.70", "O 1.90 0.92 -0.11", "H 3.62 -0.63 1.15", "H 4.58 0.66 1.92", "H 4.60 0.46 0.16", "H 2.19 1.31 1.85", "H 2.36 3.43 0.51", "H 3.92 2.83 -0.16", "H 3.79 3.17 1.55", "C 2.24 -3.74 0.64", "C 0.99 -2.90 0.71", "C 0.74 -2.43 2.14", "O 1.11 -1.74 -0.12", "H 3.14 -3.14 0.75", "H 2.31 -4.33 -0.30", "H 2.22 -4.52 1.41", "H 0.13 -3.49 0.35", "H 1.59 -1.86 2.50", "H -0.16 -1.80 2.21", "H 0.59 -3.29 2.80", "C -3.96 -0.98 0.66", "H -1.84 -3.64 1.30", "H -3.18 -3.58 0.14", "H -3.50 -3.39 1.87", "H -2.24 -1.24 1.87", "H -3.84 0.07 0.40", "H -4.62 -1.06 1.53", "H -4.51 -1.50 -0.15", "Ru -4.50 -1.55 -2.30", "Ru 0.96 -1.64 -2.27", "Ru -1.80 -1.56 -2.21", "Ru 3.62 3.13 -2.29", "Ru -3.14 -3.93 -2.31", "Ru 4.99 0.76 -2.31", "Ru -1.81 1.56 -4.42", "Ru 0.93 1.55 -4.38", "Ru 2.27 -5.47 -4.36", "Ru -0.43 -0.80 -4.35", "Ru 3.62 -3.11 -4.37", "Ru 0.91 -3.13 -4.37", "Ru -1.79 3.11 -2.32", "Ru 2.26 -0.78 -4.34", "Ru 3.61 1.55 -4.35", "Ru 0.88 3.13 -2.32", "Ru -3.13 0.81 -2.33", "Ru 3.62 -6.26 -2.31", "Ru 4.98 -3.89 -2.32", "Ru 0.90 -6.25 -2.32", "Ru -0.45 -3.94 -2.32", "Ru 3.65 -1.57 -2.32", "Ru -0.42 -8.56 -2.31", "Ru 7.64 0.79 -2.32"]}, "run_times": ["the ground state of a slab in VASP, in PBEsol and then RPBE and then r²SCAN (145 atoms): 7,051 s on 16 vCPUs (AMD EPYC).", "a core hole of a slab in VASP, in PBEsol and then RPBE and then r²SCAN, 9 runs (145 atoms): 4,636 to 7,847 s each on 16 vCPUs (AMD EPYC, Intel Xeon)."]}